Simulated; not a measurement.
{"formula": "CaSc2O4", "space_group": "Pnma", "property": "band gap", "method": {"name": "HSE06, without phonons or spin–orbit coupling, but for the values that name the coupling", "program": "dft"}, "structure": {"cell": {"a": 9.44, "b": 3.137, "c": 11.095}, "sites": [["Ca", "4c", 0.2443, 0.25, 0.1527], ["Sc", "4c", 0.0701, 0.25, 0.3876], ["Sc", "4c", 0.0802, 0.25, 0.893], ["O", "4c", 0.08, 0.25, 0.5756], ["O", "4c", 0.2923, 0.25, 0.828], ["O", "4c", 0.3765, 0.25, 0.524], ["O", "4c", 0.478, 0.25, 0.284]], "relaxed_in": "r²SCAN", "starting_structure": "a measured one from the Crystallography Open Database"}, "values": {"band_gap_eV": 5.22, "gap_type": "direct", "valence_top_at": "Γ", "conduction_bottom_at": "Γ", "least_direct_gap_eV": 5.22, "band_gap_with_spin_orbit_eV": 5.22}, "ground_state": {"method": "r²SCAN", "program": "dft", "energy_above_hull_meV_per_atom": 0, "band_gap_eV": 4.03, "magnetic_order": "none"}, "notes_on_the_results": {"notes": ["Spin–orbit coupling doesn't change the gap in r²SCAN on this structure, and so is taken not to change HSE06's."], "on_the_method": {"known_error": "In our tests on crystals other than halides to which it gave 4 to 6 eV, HSE06 missed 14 measured band gaps by 0.4 eV on average, nearly always too narrow, and 28 edges of absorption by as much, either way."}}, "run_times": {"this_property": ["HSE06 single point (28 atoms, 24 k-points): 78 s on 16 vCPUs (Intel Xeon).", "r²SCAN+SOC single point with band energies (28 atoms, 32 k-points, with a search for the band edges): 9.8 min on 16 vCPUs (AMD EPYC).", "Together these used 3.0 vCPU-hours.", "Of these, the runs added for a study of the band edges with spin–orbit coupling used 2.6 vCPU-hours."]}}